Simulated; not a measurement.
{"formula": "Nb3SiN", "space_group": "Cmcm", "property": "electric field gradients and quadrupole couplings", "method": {"name": "r²SCAN", "program": "dft", "known_error": "In our tests on 74 crystals, 83 quadrupole couplings of various elements lay typically 10% from the measured ones, and within 25% four times in five, though small ones can be far off."}, "notes": ["The gradients are for atoms at rest. Vzz is the tensor's principal value of largest size. A coupling is the size of eQVzz/h, for the isotope's tabulated quadrupole moment Q (Stone, IAEA, INDC(NDS)-0833, 2021). A site's number counts its element's sites in the structure's order."], "caution": "Some of these results are doubtful; see the notes after them.", "structure": {"cell": {"a": 3.319, "b": 10.395, "c": 8.171}, "sites": [["Nb", "4c", 0, 0.059, 0.25], ["Nb", "8f", 0, 0.3631, 0.0499], ["Si", "4c", 0, 0.7478, 0.25], ["N", "4a", 0, 0, 0]], "relaxed_in": "r²SCAN", "starting_structure": "a calculated one from the Open Quantum Materials Database"}, "values": {"sites": {"Nb1": {"Vzz_1e21_V_per_m2": 9.47, "asymmetry": 0.6, "Vzz_axis": "along b", "isotope": "93Nb", "quadrupole_coupling_size_MHz": 73.3, "highest_NQR_line_MHz": 11.9}, "Nb2": {"Vzz_1e21_V_per_m2": -3.81, "asymmetry": 0.57, "Vzz_axis": "at 76° to its shortest bond (to N)", "isotope": "93Nb", "quadrupole_coupling_size_MHz": 29.5, "highest_NQR_line_MHz": 4.78}, "Si": {"Vzz_1e21_V_per_m2": -1.11, "asymmetry": 0.67}, "N": {"Vzz_1e21_V_per_m2": -1.63, "asymmetry": 0.65, "isotope": "14N", "quadrupole_coupling_size_MHz": 0.803, "highest_NQR_line_MHz": 0.733}}}, "ground_state": {"method": "r²SCAN", "program": "dft", "energy_above_hull_meV_per_atom": 29, "magnetic_order": "none"}, "notes_on_the_results": {"notes": ["By Löwdin's projections, Nb1's d orbitals hold 4.20 electrons, and dxy + dx²−y² − (dxz + dyz)/2 − dz² is +0.04, with z along the axis of Vzz; Nb2's d orbitals hold 4.27 electrons, and dxy + dx²−y² − (dxz + dyz)/2 − dz² is −0.22, with z along the axis of Vzz. These counts move charge from anions to cations, so they compare only between sites with like neighbours, and to about 0.03 electron. A positive imbalance makes Vzz more positive, but uneven p orbitals, which aren't counted, often outweigh it.", "At Si and N, a coarser mesh of k-points may change the gradient by up to a quarter, or by 0.04 × 10²¹ V/m² where it is small."]}, "run_times": {"this_property": ["r²SCAN single point with electric field gradients, 2 runs (10 atoms): 10 s (1,280 k-points) and 21 s (3,024 k-points) on 16 vCPUs (AMD EPYC).", "r²SCAN single point (10 atoms, 600 k-points): 32 s on 4 vCPUs (AMD EPYC).", "Together these used 10 vCPU-minutes."]}}